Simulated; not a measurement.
{"formula": "Li4NCl", "space_group": "R-3m", "property": "phonon spectrum", "method": {"name": "harmonic phonons by finite displacements in r²SCAN", "program": "The DFT code for the forces and phonopy 4.13 for the interpolation, with our own scripts for the force constants and sums", "known_error": "In our tests of r²SCAN on insulators without moments, the highest optical frequency at Γ, without any longitudinal shift, was typically 1.3% from the measured one (91 crystals) and the entropy at 298 K 1.2% (62), with nine in ten within about 6 and 4%, but one soft polar mode was 30% too low."}, "notes": ["The force constants are from frozen waves at 8 distinct wavevectors, on a superlattice that is at least 14 Å across.", "The LO–TO splitting is from Born charges and ε∞ found by perturbation theory with r²SCAN.", "The optical frequencies at Γ are without the shift of the longitudinal modes.", "The sums over the modes are given whether or not the crystal survives to each temperature, and leave out anharmonicity and thermal expansion.", "An instability between the calculated wavevectors could be missed, as could a weak one to a uniform strain.", "The Debye temperature is that of a Debye spectrum with the same mean frequency, and can lie far from the usual one, which rests on the sound waves.", "The dispersion's lines are in the reciprocal axes of the conventional cell, and run from Γ up to the wave that doubles the primitive cell. A point with * is interpolated, which is least sure for the lowest branches, and can make a real mode imaginary. At ζ = 0 the longitudinal modes have their shift for that direction.", "Wavevectors q are in the reciprocal axes of the conventional cell.", "The remaining notes are on the crystal's structure and ground state.", "The gap in r²SCAN is typically 20 to 30% too narrow, by our tests."], "values": {"has_imaginary_modes": false, "highest_frequency_cm-1": 715, "optical_frequencies_at_gamma_cm-1": [138, 138, 172, 226, 271, 271, 293, 293, 412, 412, 482, 575, 593, 593, 626], "highest_longitudinal_frequency_at_gamma_cm-1": 709, "frequencies_at_zone_boundary_cm-1": {"q = (0, 0, 3/2)": [91, 91, 99, 99, 148, 159, 225, 265, 265, 301, 301, 412, 412, 489, 561, 593, 593, 715], "q = (0, 1/2, 1)": [108, 130, 164, 202, 213, 240, 253, 283, 313, 320, 356, 411, 474, 483, 505, 609, 625, 635], "q = (1/2, 0, 1/2)": [109, 133, 171, 196, 202, 244, 247, 305, 311, 346, 358, 405, 427, 488, 516, 616, 625, 632]}, "dispersion_cm-1": {"(ζ, 0, 0)": {"ζ = 0": [0, 0, 0, 138, 142, 172, 226, 271, 271, 293, 337, 412, 482, 567, 575, 593, 593, 626], "ζ = 3/8*": [115, 123, 162, 182, 202, 218, 263, 287, 308, 323, 366, 409, 434, 497, 523, 612, 621, 633], "ζ = 3/4": [108, 113, 126, 170, 175, 203, 240, 270, 304, 316, 354, 385, 461, 472, 543, 610, 624, 658], "ζ = 9/8*": [83, 86, 123, 136, 157, 167, 219, 265, 287, 303, 327, 405, 442, 480, 565, 598, 600, 689], "ζ = 3/2": [108, 130, 164, 202, 213, 240, 253, 283, 313, 320, 356, 411, 474, 483, 505, 609, 625, 635]}, "(ζ, ζ, 0)": {"ζ = 0": [0, 0, 0, 138, 142, 172, 226, 271, 271, 293, 337, 412, 482, 567, 575, 593, 593, 626], "ζ = 1/6*": [108, 120, 150, 158, 197, 199, 272, 275, 286, 309, 381, 388, 451, 507, 547, 585, 616, 647], "ζ = 1/4": [108, 150, 177, 180, 204, 226, 274, 283, 305, 346, 395, 412, 435, 491, 523, 562, 609, 666], "ζ = 1/3*": [101, 171, 178, 194, 202, 233, 275, 280, 310, 359, 389, 423, 454, 487, 527, 527, 607, 673], "ζ = 1/2": [108, 130, 164, 202, 213, 240, 253, 283, 313, 320, 356, 411, 474, 483, 505, 609, 625, 635]}, "(0, 0, ζ)": {"ζ = 0": [0, 0, 0, 138, 138, 215, 226, 271, 271, 293, 293, 412, 412, 483, 575, 593, 593, 709], "ζ = 3/8*": [24, 24, 42, 136, 136, 211, 226, 270, 270, 294, 294, 412, 412, 484, 573, 593, 593, 710], "ζ = 3/4*": [48, 48, 82, 128, 128, 199, 225, 268, 268, 297, 297, 412, 412, 486, 568, 593, 593, 712], "ζ = 9/8*": [72, 72, 114, 114, 120, 181, 225, 266, 266, 300, 300, 412, 412, 488, 563, 593, 593, 714], "ζ = 3/2": [91, 91, 99, 99, 148, 159, 225, 265, 265, 301, 301, 412, 412, 489, 561, 593, 593, 715]}}, "density_of_states": {"bin_width_cm-1": 40, "percent_of_modes": [0, 1, 7, 8, 10, 9, 8, 10, 4, 7, 4, 6, 6, 3, 4, 8, 4, 0]}, "mean_frequency_cm-1": 346, "mean_frequency_by_element_cm-1": {"Li": 381, "N": 406, "Cl": 146}, "debye_temperature_of_the_mean_frequency_K": 664, "widest_gap_cm-1": 0, "zero_point_energy_meV_per_atom": 64.3, "vibrational_free_energy_meV_per_atom": {"50 K": 64, "100 K": 63, "200 K": 55, "298 K": 39, "600 K": -46, "1000 K": -214}, "vibrational_entropy_J_per_K_mol_atoms": {"50 K": 0.8, "100 K": 4.0, "200 K": 11.9, "298 K": 18.9, "600 K": 34.1, "1000 K": 46.3}, "isochoric_heat_capacity_J_per_K_mol_atoms": {"50 K": 2.3, "100 K": 7.6, "200 K": 15.4, "298 K": 19.4, "600 K": 23.3, "1000 K": 24.3}, "isochoric_specific_heat_at_298_K_J_per_g_K": 1.51, "mean_on_site_force_constant_N_per_m": {"Li": 70, "N": 155, "Cl": 49}, "rms_displacement_along_one_axis_at_298_K_Å": {"Li": 0.129, "N": 0.09, "Cl": 0.115}, "rms_displacement_along_one_axis_at_0_K_Å": {"Li": 0.089, "N": 0.061, "Cl": 0.06}, "rms_displacement_by_axis_at_298_K_Å": {"Li": {"c": 0.137, "perpendicular to c": 0.125}, "N": {"c": 0.095, "perpendicular to c": 0.087}, "Cl": {"c": 0.129, "perpendicular to c": 0.108}}}, "structure": {"cell": {"a": 3.625, "c": 19.713}, "sites": [["Li", "6c", 0, 0, 0.0966], ["Li", "6c", 0, 0, 0.3443], ["N", "3a", 0, 0, 0], ["Cl", "3b", 0, 0, 0.5]], "relaxed_in": "r²SCAN", "starting_structure": "a calculated one from the Materials Project"}, "ground_state": {"method": "r²SCAN", "program": "dft", "energy_above_hull_meV_per_atom": 0, "magnetic_order": "none"}, "notes_on_the_results": {"notes": ["The zone's boundary is listed only where a wave doubles the cell. The softest mode there has 94% of its kinetic energy on Cl, and moves the atoms mostly perpendicular to c. Cl moves furthest.", "The spectrum has no gap wider than 6 cm⁻¹."]}, "run_times": {"this_property": ["r²SCAN single point, 9 runs (6 atoms, 512 k-points): 7 to 19 s each on 4 vCPUs (AMD EPYC), summing to 2.5 min.", "r²SCAN single point, 40 runs: from 7 s (12 atoms, 256 k-points) to 18 s (24 atoms, 128 k-points) on 16 vCPUs (AMD EPYC), summing to 8.4 min.", "r²SCAN DFPT permittivity and Born charges with their ground state (6 atoms, 242 k-points, further k-points of its own for the field's response): 11 s on 4 vCPUs (AMD EPYC).", "phonopy, phonon spectrum and thermal properties from given force constants (6 atoms): 3 s on 4 vCPUs (AMD EPYC).", "phonopy, phonon density of states from given force constants (6 atoms): 2 s on 4 vCPUs (AMD EPYC).", "phonopy, phonon dispersion from given force constants (6 atoms): 2 s on 4 vCPUs (AMD EPYC).", "Together these used 2.4 vCPU-hours."]}}